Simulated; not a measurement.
{"material": "amorphous Si₂₃Se₇₇", "nominal_atomic_percent": {"Se": 77.0, "Si": 23.0}, "how_its_cells_were_made": "A learned potential (a NEP) cooled 6 melts of about 100 atoms (starting temperature 1200 K) at 0.7 K/ps, under 0.3 GPa, and another, PET-MAD, annealed them. VASP, in r²SCAN+rVV10 without spin, then relaxed each glass's atoms and volume at 0 K. The melts were cooled under a load, which was chosen to bring six trial glasses near their measured densities. So fast a quench leaves more disorder than a real glass has, and the composition may really crystallise or unmix.", "cell": "Number 2 of 6. One cell's values scatter about the glass's.", "atoms_in_the_cell": {"Se": 77, "Si": 23}, "structure": {"method": "A learned potential's quench, last relaxed in r²SCAN+rVV10 by our DFT code.", "cubic_cell_side_angstrom": 14.54, "positions_angstrom": {"Se": [[11.93, 8.47, 12.77], [2.53, 6.91, 13.92], [4.61, 9.89, 3.24], [5.59, 0.82, 8.67], [12.94, 10.92, 8.1], [8.84, 1.35, 6.76], [7.82, 10.64, 3.0], [11.17, 10.7, 9.63], [13.99, 14.07, 2.29], [6.35, 5.68, 2.54], [8.21, 12.65, 8.56], [9.34, 12.04, 14.39], [4.34, 12.59, 6.0], [3.35, 13.82, 12.58], [10.83, 3.99, 8.5], [2.26, 7.16, 5.34], [9.3, 0.44, 12.4], [11.14, 1.75, 13.21], [9.26, 11.44, 6.83], [2.82, 0.3, 3.68], [9.19, 6.46, 11.16], [12.16, 12.45, 12.31], [6.03, 1.64, 12.35], [5.11, 10.69, 7.08], [9.38, 14.34, 2.83], [0.55, 8.01, 8.46], [5.62, 13.49, 1.91], [0.99, 13.06, 9.82], [14.36, 4.36, 13.75], [11.38, 9.76, 4.62], [10.6, 14.43, 6.21], [6.33, 13.73, 5.37], [8.55, 9.21, 7.43], [10.17, 7.72, 4.34], [5.21, 11.4, 9.32], [6.96, 4.14, 9.57], [9.68, 4.47, 4.11], [1.09, 13.87, 12.01], [3.26, 3.77, 4.23], [12.11, 0.09, 8.07], [3.77, 8.04, 1.46], [12.53, 1.91, 11.33], [8.09, 8.2, 5.41], [2.4, 4.72, 7.88], [2.44, 10.81, 3.23], [11.36, 7.54, 8.07], [8.82, 8.17, 0.17], [0.64, 5.49, 2.45], [5.66, 7.34, 9.66], [8.53, 9.93, 11.67], [0.74, 0.94, 0.89], [2.5, 10.92, 13.95], [6.19, 5.74, 13.06], [2.83, 14.4, 1.32], [5.87, 10.49, 14.22], [3.74, 1.51, 11.78], [4.71, 8.62, 11.45], [5.67, 5.43, 6.15], [9.05, 1.2, 10.19], [14.48, 1.82, 5.43], [3.43, 4.66, 11.19], [8.91, 3.51, 0.81], [3.42, 3.69, 0.4], [13.54, 5.32, 10.25], [3.44, 10.18, 10.28], [13.51, 8.9, 5.16], [0.02, 8.99, 0.89], [1.18, 0.52, 8.52], [14.49, 12.87, 5.63], [0.12, 9.96, 11.51], [11.03, 12.54, 3.27], [10.21, 4.57, 12.24], [12.44, 2.84, 2.09], [13.2, 12.02, 14.37], [13.65, 5.19, 6.33], [6.61, 2.4, 3.76], [11.65, 6.19, 1.3]], "Si": [[7.21, 14.34, 7.39], [5.96, 11.38, 1.83], [1.6, 5.06, 0.45], [4.02, 5.19, 13.33], [5.44, 4.31, 4.16], [0.27, 10.53, 13.71], [8.09, 10.19, 13.92], [12.38, 10.33, 11.54], [3.42, 5.28, 5.93], [0.98, 6.3, 7.03], [7.88, 4.0, 2.77], [10.67, 4.27, 2.07], [9.12, 12.24, 2.08], [13.17, 8.75, 7.43], [5.58, 5.41, 10.85], [12.46, 5.57, 8.25], [11.73, 3.96, 10.61], [6.85, 1.93, 10.23], [2.15, 9.66, 1.27], [9.68, 8.17, 12.58], [13.39, 4.73, 1.24], [14.1, 0.17, 6.95], [0.61, 0.0, 4.18]]}}, "density": {"method": "The volume that VASP's r²SCAN+rVV10 gave after the learned potential's quench.", "known_error": "It was about 4% under the measured density in 32 chalcogenide glasses and films.", "g_per_cm3": 3.63}, "thermal_conductivity": {"method": "Calculated by the harmonic theory of Allen and Feldman, in r²SCAN+rVV10 without spin, by our plane-wave PAW DFT code. That relaxed the cell's atoms again at its volume, to 0.003 eV/Å, and found its force constants by perturbation theory, at 300 eV and Γ. They were interpolated to 4×4×4 wavevectors, with the long-ranged forces of the Born charges. A mode's diffusivity sums its couplings to the others by the heat flux, and we gave that sum's delta function a Gaussian's standard deviation of 0.42 meV, which is four spacings of the lower half of the modes. The modes have Bose–Einstein statistics, and the structure is frozen at every temperature. Anharmonicity, the long free paths of sound waves, any electrons' heat and a film's interfaces are left out.", "known_error": "It usually reads low, and it failed its check on changes. For about 35 chalcogenide glasses and films at room temperature, it gave a median of about 0.75 of the measured value, and 0.6 to 1.15 for eight in ten. Most bulk selenides read about 0.7, as did Ge₂Sb₂Te₅, the best-measured film, while one laboratory's films and two Te-rich glasses mostly read high. It followed the changes among bulk Ge–Ga–Se glasses, but among like tellurides it did worse than assuming none. Other temperatures are unchecked, and many such glasses soften or crystallise below 600 K.", "cautions": ["Some of these results are doubtful; see the notes after them."], "at_300_k_w_per_m_k": 0.153, "along_x_y_and_z_at_300_k_w_per_m_k": [0.221, 0.104, 0.135], "by_temperature_w_per_m_k": {"100 K": 0.128, "150 K": 0.14, "200 K": 0.147, "250 K": 0.151, "300 K": 0.153, "400 K": 0.157, "500 K": 0.158, "600 K": 0.159}, "notes_on_the_results": {"cautions": ["In this cell, some interpolated modes away from Γ are imaginary, and are left out."]}}, "dielectric_response": {"method": "Perturbation theory in r²SCAN+rVV10 by our DFT code, on one shifted k-point, with the ions' part from the harmonic modes at Γ. One soft mode can dominate that part in a cell.", "known_error": "These weren't checked against measurements, and defect levels in a quenched cell's gap can inflate them. In 99 chalcogenide cells the electronic constant was a median 6% above that of a method in VASP, and the static one 9%.", "electronic_dielectric_constant": 5.32, "static_dielectric_constant": 7.24, "mean_born_charges_e": {"Se": -0.68, "Si": 2.28}}, "run_times": ["r²SCAN+rVV10 relaxation, perturbation theory with a field and Allen–Feldman sums in our DFT code (100 atoms): 960 s on 16 vCPUs (AMD EPYC)."]}